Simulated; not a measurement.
{"formula": "V2IrGe", "space_group": "P2_1/m", "property": "magnetocrystalline anisotropy and orbital moments", "method": {"name": "r²SCAN with spin–orbit coupling, in the projected form, by second variation, summed by tetrahedra, without the spins' canting", "program": "dft", "known_error": "On 20 ferromagnetic metals in our tests, given their measured structures and orders, it had the measured easy direction for 16 and the anisotropy constant within a factor of two for 10, but another order can reverse its sign. r²SCAN has no unique form for spins that can tilt. On 60 random magnets with small cells, in the DFT code but with smearing, older PAW data and coarser k-meshes, the spin–orbit part in its multicollinear form, which we trust less, differed from the projected form's by a median of 21%, and had the other sign for 6."}, "notes": ["With so heavy an element, second variation can be a third off a self-consistent result.", "The anisotropy is for 0 K, and includes the dipolar energy. We haven't tested the orbital moments against measurements.", "The remaining notes are on the crystal's structure and ground state.", "r²SCAN can give a metal moments that are too large, or that the real one lacks, and can choose the wrong order."], "caution": "The crystal's structure or ground state is in some doubt; see the notes after the results.", "values": {"anisotropy_constant_MJ_per_m3": 1.65, "anisotropy_energy_meV_per_magnetic_atom": 0.28, "easy_axis": "[1 0 −0.57]", "hard_axis": "b", "direction_is_clear_of_the_k_point_error": true, "orbital_moments_μB": {"spins along [1 0 −0.57]": {"V1": 0.006, "V2": 0.022, "Ir": 0.007}, "spins along [0.81 0 1]": {"V1": 0.005, "V2": 0.011, "Ir": 0.009}}}, "structure": {"cell": {"a": 5.249, "b": 4.325, "c": 5.33, "beta": 114.23}, "sites": [["V", "2e", 0.1265, 0.25, 0.3417], ["V", "2e", 0.6274, 0.25, 0.3566], ["Ir", "2e", 0.1724, 0.25, 0.8403], ["Ge", "2e", 0.6708, 0.25, 0.8528]], "relaxed_in": "r²SCAN", "starting_structure": "a calculated one from the Alexandria database"}, "ground_state": {"method": "r²SCAN", "program": "dft", "energy_above_hull_meV_per_atom": 117, "magnetic_order": "antiferromagnetic", "kind_of_order_is_decided_in_this_method": false}, "notes_on_the_results": {"notes": ["In the calculated order, spins are opposed in all of the V1–V2 pairs at 2.60 Å and in all at 2.65 Å. An element's sites are numbered as they come in the structure. The real crystal's pattern can be another.", "Spin–orbit coupling is added to the collinear state by second variation. In r²SCAN the spin moments within atomic spheres are V1 ±0.69, V2 ±1.16, Ir ±0.07 μB.", "The easiest direction is [1 0 −0.57]. Spins along [0.81 0 1] cost 0.283 meV per magnetic atom more, and along b, the hardest, 0.313. The barrier between the first two is K = 1.65 MJ/m³, to within about 0.19 from the k-points and how they are summed.", "In meV per magnetic atom, the energy along [0.81 0 1] less that along [1 0 −0.57] is made of +0.360 from spin–orbit coupling in second variation with smearing, −0.065 from removing the smearing and −0.011 from the dipolar fields between the atoms (without a sample's shape). Half the change in each element's spin–orbit energy is V −0.078, Ir +0.441, Ge −0.011. That splits what two elements cause together equally between them, and would add up to the first part if second order were exact.", "Orbital moments are means over a site's atoms, projected on orthogonalised (Löwdin) atomic orbitals, in second variation, and positive where parallel to the atom's spin.", "The dipolar part is summed over the spin density of the run without spin–orbit coupling. It leaves out each atom's field on itself, taking an atom to be all the points that lie nearest to it. With touching spheres as the atoms, it would be −0.012 meV per magnetic atom, in place of −0.011.", "In its projected form, r²SCAN sees the spin density only along the direction that is being tested, so a tilt of the spins away from that direction has no exchange field. Symmetry lets the spins cant when they lie along some of these directions. The projected form leaves out the energy of that canting, which can exceed the whole anisotropy, and reverse its sign.", "The finest k-mesh has 5,184 points. The directions' energies are summed on it by tetrahedra, which have no smearing but converge more slowly with the k-mesh. The density, the spin and orbital moments and the elements' shares have a Gaussian smearing of 0.1 eV. The PAW data and the cutoff, of 627 eV, are the defaults of the DFT code.", "The remaining notes are on the crystal's structure and ground state.", "The magnetic order is undecided, since the lowest states are too close to rank with confidence."]}, "run_times": {"this_property": ["r²SCAN single point (16 atoms, 192 k-points, spin-polarised): 52 s on 8 vCPUs (Intel Xeon).", "NumPy and SciPy, dipolar sum over the spin density: 7 s on 8 vCPUs (Intel Xeon).", "r²SCAN single point with force-theorem magnetic anisotropy, continued from the converged state, 2 runs (16 atoms, 192 k-points, spin-polarised): 13 min (1,536-point k-mesh for the non-self-consistent bands) and 37 min (5,184-point k-mesh for the non-self-consistent bands) on 8 vCPUs (Intel Xeon).", "Together these used 6.8 vCPU-hours."]}}